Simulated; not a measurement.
{"formula": "AgIn17Ga11", "space_group": "Cm", "property": "electric field gradients and quadrupole couplings", "method": {"name": "r²SCAN", "program": "dft", "known_error": "In our tests on 74 crystals, 83 quadrupole couplings of various elements lay typically 10% from the measured ones, and within 25% four times in five, though small ones can be far off."}, "notes": ["The gradients are for atoms at rest. Vzz is the tensor's principal value of largest size. A coupling is the size of eQVzz/h, for the isotope's tabulated quadrupole moment Q (Stone, IAEA, INDC(NDS)-0833, 2021). A site's number counts its element's sites in the structure's order.", "Spin–orbit coupling is left out, which can move the gradients at and beside In. In our tests it moved some heavy elements' by next to nothing, and Bi's in Bi₂Se₃ by over half."], "caution": "Some of these results are doubtful; see the notes after them.", "structure": {"cell": {"a": 11.237, "b": 14.037, "c": 9.493, "beta": 115.61}, "sites": [["Ag", "2a", -0.0126, 0, -0.0193], ["In", "2a", -0.0842, 0, 0.4809], ["In", "2a", 0.3812, 0, 0.6465], ["In", "2a", 0.4718, 0, 0.3987], ["In", "2a", 0.6331, 0, 0.2103], ["In", "2a", 0.6902, 0, 0.9164], ["In", "4b", 0.128, 0.1139, 0.8428], ["In", "4b", 0.2054, 0.1166, 0.2197], ["In", "4b", 0.1437, 0.1362, 0.5154], ["In", "4b", 0.3595, 0.3098, 0.8726], ["In", "4b", 0.36, 0.2784, 0.5111], ["In", "4b", 0.4858, 0.1945, 0.2337], ["Ga", "2a", 0.7701, 0, 0.6555], ["Ga", "4b", 0.0507, 0.3124, 0.8106], ["Ga", "4b", 0.1205, 0.338, 0.5811], ["Ga", "4b", 0.2024, 0.3099, 0.1185], ["Ga", "4b", 0.4291, 0.4018, 0.2009], ["Ga", "4b", 0.403, 0.098, 0.9317]], "relaxed_in": "r²SCAN", "starting_structure": "a calculated one from the Alexandria database"}, "values": {"sites": {"Ag": {"Vzz_1e21_V_per_m2": 1.56, "asymmetry": 0.24}, "In1": {"Vzz_1e21_V_per_m2": -7.1, "asymmetry": 0.29, "isotope": "115In", "quadrupole_coupling_size_MHz": 132, "highest_NQR_line_MHz": 21.9}, "In2": {"Vzz_1e21_V_per_m2": -5.42, "asymmetry": 0.35, "isotope": "115In", "quadrupole_coupling_size_MHz": 101, "highest_NQR_line_MHz": 16.7}, "In3": {"Vzz_1e21_V_per_m2": -4.2, "asymmetry": 0.36, "isotope": "115In", "quadrupole_coupling_size_MHz": 78.4, "highest_NQR_line_MHz": 12.9}, "In4": {"Vzz_1e21_V_per_m2": -3.06, "asymmetry": 0.12, "isotope": "115In", "quadrupole_coupling_size_MHz": 57.2, "highest_NQR_line_MHz": 9.52}, "In5": {"Vzz_1e21_V_per_m2": -2.78, "asymmetry": 0.43, "isotope": "115In", "quadrupole_coupling_size_MHz": 51.9, "highest_NQR_line_MHz": 8.52}, "In6": {"Vzz_1e21_V_per_m2": 8.36, "asymmetry": 0.29, "isotope": "115In", "quadrupole_coupling_size_MHz": 156, "highest_NQR_line_MHz": 25.8}, "In7": {"Vzz_1e21_V_per_m2": -3.94, "asymmetry": 0.55, "isotope": "115In", "quadrupole_coupling_size_MHz": 73.6, "highest_NQR_line_MHz": 12.0}, "In8": {"Vzz_1e21_V_per_m2": -2.34, "asymmetry": 0.9, "isotope": "115In", "quadrupole_coupling_size_MHz": 43.7, "highest_NQR_line_MHz": 6.77}, "In9": {"Vzz_1e21_V_per_m2": -3.49, "asymmetry": 0.61, "isotope": "115In", "quadrupole_coupling_size_MHz": 65.1, "highest_NQR_line_MHz": 10.5}, "In10": {"Vzz_1e21_V_per_m2": 3.03, "asymmetry": 0.44, "isotope": "115In", "quadrupole_coupling_size_MHz": 56.5, "highest_NQR_line_MHz": 9.28}, "In11": {"Vzz_1e21_V_per_m2": 3.97, "asymmetry": 0.53, "isotope": "115In", "quadrupole_coupling_size_MHz": 74.0, "highest_NQR_line_MHz": 12.1}, "Ga1": {"Vzz_1e21_V_per_m2": 2.53, "asymmetry": 0.1, "Vzz_axis": "towards a neighbouring Ag", "isotope": "69Ga", "quadrupole_coupling_size_MHz": 10.4, "highest_NQR_line_MHz": 5.23}, "Ga2": {"Vzz_1e21_V_per_m2": -3.82, "asymmetry": 0.31, "Vzz_axis": "at 22° to its shortest bond (to Ga)", "isotope": "69Ga", "quadrupole_coupling_size_MHz": 15.8, "highest_NQR_line_MHz": 8.02}, "Ga3": {"Vzz_1e21_V_per_m2": 2.2, "asymmetry": 0.35, "Vzz_axis": "at 63° to its shortest bond (to Ga)", "isotope": "69Ga", "quadrupole_coupling_size_MHz": 9.1, "highest_NQR_line_MHz": 4.64}, "Ga4": {"Vzz_1e21_V_per_m2": 3.8, "asymmetry": 0.78, "Vzz_axis": "at 71° to its shortest bond (to Ga)", "isotope": "69Ga", "quadrupole_coupling_size_MHz": 15.7, "highest_NQR_line_MHz": 8.61}, "Ga5": {"Vzz_1e21_V_per_m2": -2.59, "asymmetry": 0.91, "Vzz_axis": "at 23° to its shortest bond (to Ga)", "isotope": "69Ga", "quadrupole_coupling_size_MHz": 10.7, "highest_NQR_line_MHz": 6.05}, "Ga6": {"Vzz_1e21_V_per_m2": 2.68, "asymmetry": 0.13, "Vzz_axis": "at 88° to its shortest bond (to Ga)", "isotope": "69Ga", "quadrupole_coupling_size_MHz": 11.1, "highest_NQR_line_MHz": 5.56}}}, "ground_state": {"method": "r²SCAN", "program": "dft", "energy_above_hull_meV_per_atom": 55, "magnetic_order": "none"}, "notes_on_the_results": {"notes": ["At Ga1, a coarser mesh of k-points changes the gradient by 13%.", "At Ga2, a coarser mesh of k-points changes the gradient by 7%.", "At Ga3, a coarser mesh of k-points changes the gradient by 9%.", "At Ga4, a coarser mesh of k-points changes the gradient by 7%.", "At Ga5, a coarser mesh of k-points changes the gradient by 9%.", "At Ga6, a coarser mesh of k-points changes the gradient by 11%.", "By Löwdin's projections, Ga2's p orbital along the axis of Vzz holds 0.73 electrons, and the two across it 0.68 each on average; Ga4's p orbital along the axis of Vzz holds 0.58 electrons, and the two across it 0.65 each on average; Ga6's p orbital along the axis of Vzz holds 0.60 electrons, and the two across it 0.66 each on average. These counts move charge from anions to cations, so they compare only between sites with like neighbours, and to about 0.03 electron. In our tests an imbalance of under 0.2 electron followed the gradient poorly.", "At Ag, In1, In2, In3, In4, In5, In6, In7, In8, In9, In10 and In11, a coarser mesh of k-points may change the gradient by up to a quarter, or by 0.04 × 10²¹ V/m² where it is small.", "Where the asymmetry is near 1, Vzz's sign and axis say little.", "The remaining notes are on the crystal's structure and ground state.", "The crystal's relaxation moved far from the starting structure."]}, "run_times": {"this_property": ["r²SCAN single point with electric field gradients, 2 runs (29 atoms): 25 s (84 k-points) and 1.9 min (168 k-points) on 16 vCPUs.", "r²SCAN single point (29 atoms, 144 k-points): 3.0 min on 16 vCPUs (Intel Xeon).", "Together these used 85 vCPU-minutes."]}}